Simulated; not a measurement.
{"formula": "AlF3", "space_group": "P4/nmm", "property": "point defect", "of": {"defect": "Ge on Al's site", "site": ["Al", "2c", 0.25, 0.25, 0.0907]}, "method": {"name": "r²SCAN supercell at one k-point, searched from several starting structures in PBEsol, relaxed in VASP, given its energies by single points in our DFT code, corrected for its size, and set against HSE06's band edges", "program": "VASP 6.6.1 for the supercells' structures, with our DFT code for their energies, our DFT code for the band edges and the permittivity, and pydefect 0.10.1 for the correction", "known_error": "Twenty donors' levels were 0.15 eV from measured ones on average, but the seven deeper than 0.1 eV were 0.4 off and the worst 1.4; formation energies were 0.5 eV off for Schottky and Frenkel pairs, nearly all in halides, and a like calculation of neutral oxygen vacancies was 0.8 eV off. All those tests but the oxygen vacancies' had VASP's energies for the supercells, and not our DFT code's. The cells weren't relaxed again in our DFT code, which would usually change the energies only slightly. A capture's relaxation and emission peak are more sensitive to that."}, "notes": ["The remaining notes are on the crystal's structure and ground state.", "A real form can lie above another if it is made at high pressure or temperature. DFT can also misrank two forms, as r²SCAN puts rutile above anatase, and hcp Co above bcc.", "The gap of a halide in r²SCAN is typically 25 to 35% too narrow, by our tests."], "caution": "Some of these results are doubtful; see the notes after them.", "structure": {"origin_choice": 2, "cell": {"a": 10.2, "c": 7.188}, "sites": [["Al", "2c", 0.25, 0.25, 0.0907], ["Al", "2c", 0.25, 0.25, 0.5876], ["Al", "4d", 0, 0, 0], ["Al", "8i", 0.25, 0.5864, 0.6715], ["F", "2c", 0.25, 0.25, 0.3378], ["F", "2c", 0.25, 0.25, 0.8412], ["F", "4f", 0.75, 0.25, 0.2448], ["F", "8h", 0.1267, 0.8733, 0.5], ["F", "8i", 0.25, 0.0764, 0.5887], ["F", "8j", 0.1212, 0.1212, 0.0909], ["F", "16k", 0.0516, 0.6225, 0.1629]], "relaxed_in": "r²SCAN", "starting_structure": "a measured one from the Crystallography Open Database"}, "values": {"host_band_gap_eV": 10.03, "stable_charges": [1, -1], "transition_levels": [{"charges": "+1/-1", "above_valence_band_eV": 5.91, "below_conduction_band_eV": 4.11}], "formation_energy_with_fermi_level_at_valence_band_top_eV": {"+1": -4.62, "0": 1.58, "-1": 7.2}, "formation_energy_with_fermi_level_in_mid_gap_eV": 0.39, "growth_for_these_energies": {"favours_the_defect": "most", "chemical_potentials_from_elements_at_0_K_eV": {"Ge": -0.96, "Al": -6.63}, "in_equilibrium_with": ["solid Ge₃F₈ from the Materials Project", "solid GeF₄ from the Materials Project"]}, "capture_of_a_carrier": {"charge_before": -1, "captures": "hole", "zero_phonon_line_eV": 5.63, "relaxation_energy_eV": 2.36, "mean_phonon_energy_meV": 61, "huang_rhys_factor": null, "classical_barrier_to_nonradiative_capture_eV": null, "emission_peak_if_radiative_eV": 3.27, "emission_width_at_300_K_eV": 0.98}}, "ground_state": {"method": "r²SCAN", "program": "our DFT code", "energy_above_hull_meV_per_atom": 23, "magnetic_order": "none"}, "notes_on_the_results": {"notes": ["Charges from +1 to −1 were calculated, in a supercell of 128 atoms whose images lie 12.5 Å apart. There, at one mean-value k-point, away from Γ, VASP relaxed 13 defect structures with PBEsol, and then, with r²SCAN, the best at each charge that the defect held. A relaxation stops, often at its first step in the second functional, once it is predicted to gain under 4 meV more in the first or 8 meV in the second, and that gain is counted. One that runs out of steps may have up to 50 meV left. The size correction (after Kumagai and Oba) uses a static permittivity of 4.4 to 4.8 by axis. Of three sites it is on the one that is lowest at a charge of +1, by 0.36 and 0.61 eV in PBEsol. Its other charges were started only there, and on another site its levels may differ. Of the four sites that Al has, only three were calculated.", "Aligned by the mean electrostatic potential, HSE06's valence-band top lies 1.17 eV below r²SCAN's, and its conduction-band bottom 0.25 eV above r²SCAN's, whose gap is 8.61 eV with the supercell's settings. Unless it is said below, a deep level stays put while those edges move, so its depth changes by that edge's shift.", "The formation energies and levels are from single points in our DFT code with r²SCAN, at the same k-point, on the structures that VASP relaxed: the perfect cell's and the defect's at charges of +1, 0 and −1. The elements' energies are our DFT code's too, as the chemical potentials are. The structures, the spins, the orbitals that decide which states count and the relaxation that follows a capture are VASP's. So are r²SCAN's own gap and band edges above, and the energy by which the perfect crystal traps a carrier, which therefore compares only roughly with the energies here.", "The level (+1/−1) takes more than one electron at once (negative U), and there the charge 0 lies 0.29 eV higher.", "At a charge of +1, it has 6 F at 1.78 to 1.82 Å, where Al had 6 F at 1.78 to 1.86 Å. At a charge of −1, it has 6 F at 2.01 to 2.30 Å, where Al had 6 F at 1.78 to 1.86 Å.", "At a charge of −1 the defect can capture a hole from the valence-band top, which frees 5.63 eV. The atoms then move, by 4.6 amu^½ Å in mass-weighted distance, and give 2.36 eV to phonons, so the emission peaks at 3.27 eV. Of that relaxation, 0.56 eV is the correction for the cell's size, mostly for the ions' polarisation beyond it. The motion and its forces are only those within the cell. By the forces that set off that motion, the phonons' mean energy is 61 meV. That makes the band 0.89 eV wide at half its height in the cold, and 0.98 eV at 300 K. The classical barrier to capture and the Huang–Rhys factor are too sensitive to the small forces that were left on the initial structure to be given. Any error in HSE06's gap passes into these energies. This capture is at the level (0/−1), 5.63 eV above the valence-band top and 4.40 eV below the conduction-band bottom. That isn't among the levels above, since the state at a charge of 0 misses being stable by 0.29 eV where it comes nearest. In that state, with one unpaired electron and 50% of the atoms' spin on one Ge, it has 6 F at 1.90 to 2.02 Å, where Al had 6 F at 1.78 to 1.86 Å. Stiff modes rule the phonons' mean energy, so a Huang–Rhys factor made from it would be a lower bound. The hole is taken from its band's edge, though by this method it first traps itself in this crystal, by 1.93 eV, which would lower the zero-phonon line by as much. In our tests in GaN, this method's emission peaks were 0.15 to 0.9 eV too low.", "F₂ is taken as no richer than at 1000 K and 1 bar, and all else is at 0 K. With the Fermi level less than 4.62 eV above the valence-band top, or less than 2.82 eV below the conduction-band bottom, its energy is below zero, so it would form until it had pushed the Fermi level back.", "Only the nearest neighbours are listed, so longer bonds may be left out. HSE06 often makes so wide a gap too narrow, by a few tenths of an eV or, in the widest, by over 2 eV, so levels may lie further from one edge or both than is given, and one just inside the true gap may be missed. The edges' error also passes into the formation energies of charged states, and of those with a shallow or localised carrier.", "The remaining notes are on the crystal's structure and ground state.", "The crystal lies 23 meV per atom above another structure of this formula, a measured one (COD 1000467) in space group R-3c."]}, "run_times": {"this_property": ["Our DFT code, r²SCAN single point, 5 runs: from 34 s (64 atoms, 16 k-points) to 1.7 min (128 atoms, 1 k-point) on 4 vCPUs, summing to 4.8 min.", "Our DFT code, HSE06 single point (64 atoms, 8 k-points): 1.8 min on 32 vCPUs (AMD EPYC).", "Our DFT code, r²SCAN single point with band energies (64 atoms, 36 k-points, bands at 4 k-points): 17 s on 16 vCPUs (AMD EPYC).", "Our DFT code, r²SCAN DFPT Γ-point phonons, permittivity and Born charges with their ground state (64 atoms, 16 k-points, further k-points of its own for the field's response): 3.8 min on 16 vCPUs (AMD EPYC).", "pydefect, finite-size charge corrections, 13 runs: 2 to 3 s each on 4 vCPUs (AMD EPYC), summing to 27 s.", "Its runs, timed or not, include those on the perfect crystal, and any on an element, but not those behind its hull of competing phases."]}}